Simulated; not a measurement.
{"formula": "Sc3ZrCu4", "space_group": "P4/mmm", "property": "magnetic moments under pressure", "method": {"name": "r²SCAN, from cells of slightly less and more volume with the shape and atoms relaxed, at 0 K", "program": "dft", "known_error": "In our tests of r²SCAN on three strongly magnetic metals, the net moment's fall with pressure was within 12% of the measured one in two of them, but three times too small in YFe₂, and in 29 crystals whose d ln m/d ln V was 1 or more, another meta-GGA found no magnetic order in half, and typically differed by a factor of two in the rest."}, "notes": ["The remaining notes are on the crystal's structure and ground state.", "r²SCAN can give a metal moments that are too large, or that the real one lacks, and can choose the wrong order."], "caution": "The crystal's structure or ground state is in some doubt; see the notes after the results.", "values": {"log_moment_slope_with_log_volume": -0.08, "hydrostatic_bulk_modulus_GPa": 101}, "structure": {"cell": {"a": 3.235, "c": 13.03}, "sites": [["Sc", "1a", 0, 0, 0], ["Sc", "2g", 0, 0, 0.2481], ["Zr", "1b", 0, 0, 0.5], ["Cu", "2h", 0.5, 0.5, 0.1237], ["Cu", "2h", 0.5, 0.5, 0.3717]], "relaxed_in": "r²SCAN", "starting_structure": "a calculated one from the Alexandria database"}, "ground_state": {"method": "r²SCAN", "program": "dft", "energy_above_hull_meV_per_atom": 17, "magnetic_order": "ferromagnetic", "kind_of_order_is_decided_in_this_method": false}, "notes_on_the_results": {"notes": ["With 2% less and more volume (steps of 0.02 in ln V), and the shape and atoms relaxed, in the same magnetic order, the pressure changes by +2.11 and −1.95 GPa, which is a bulk modulus of 101 GPa. Each 1% of volume changes a by 0.34% and c by 0.31%.", "The integral of the spin density's size, which is 0.11 μB per atom, changes by +0.13% when squeezed and by −0.19% when stretched, so d ln m/d ln V is −0.08. The net moment changes by +0.001 and −0.001 μB per formula unit.", "The remaining notes are on the crystal's structure and ground state.", "The magnetic order is undecided, since the lowest states are too close to rank with confidence."]}, "run_times": {"this_property": ["r²SCAN relaxation in a fixed cell, 5 runs (8 atoms, 676 k-points, spin-polarised): from 11 s (1 step) to 30 s (4 steps) on 16 vCPUs, summing to 1.9 min."]}}